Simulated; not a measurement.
{"film": "amorphous In–Zn oxide (In:Zn = 5:1)", "defect": "one added H", "method": "Plane-wave PAW DFT in VASP 6.6.1, with the potentials In_d, Ga_d_GW, Zn, O and H, at 450 eV, in a periodic amorphous cell of about 72 metal atoms, made self-consistent at the one k-point (¼, ¼, ¼). Each run begins with a rough one in PBEsol, which in a charged cell gives a BRMIX warning, as it starts from neutral atoms. Every run is a single point at a structure that r²SCAN relaxed in our DFT code, in a cell that a learned potential had quenched. A defect's structure is a minimum from a search about one site. It needn't be the lowest there, nor its charge the stable one. The cell has one defect for about 100 O, and a uniform background cancels any charge. Its O are matched to the perfect film's by the least movement, which also names any vacant site, and a distance from the defect is from the nearest of that site and its H. r²SCAN and LAK are meta-GGAs, and HSE06 is a screened hybrid. A shift is a core electron's binding energy, as XPS sees it, less its element's mean in the perfect cell. An initial-state shift has no hole, and is that of the depth of r²SCAN's 1s level, for the metals too. A shift with the hole comes from the cost in total energy of taking an electron from one atom's O 1s, In 3d, Ga 2p or Zn 2p shell and out of the cell, while the valence electrons relax, without spin, and the atoms and the other core electrons are held. That cost less the 1s level's depth is set against its mean over eight O, or two atoms of that metal, drawn at random from the perfect cell, and the difference is added to the initial-state shift. A defect's cell is aligned with the perfect one on the levels of the half of the atoms that lie furthest from the defect. The atoms described are any hydroxyl's O, the nearest metal to any H on metal and, where electrons are trapped, the nearby metal or pair of metals whose spheres gain most s electrons in r²SCAN. Beside an H, those must also match the metals that hold the electrons in our DFT code. If that leaves no O or no metal, the most changed one is added, which is that within 4 Å whose 1s level the defect moves most, up or down. In, Ga and Zn count as bonded to O within 2.65, 2.35 and 2.5 Å, and to H within 2.45, 2.2 and 2.25, and H to O within 1.3.", "film's_making": "The film is modelled by 7 cubic, periodic and stoichiometric cells of 174 atoms, with no surface and no hydrogen of their own. A learned potential cooled each from a melt, at 30 K/ps from 1,900 to 700 K, at no pressure. Most compositions were cooled more slowly, but those like this one then tend to crystallise. 1 more of this film's cells was dropped for beginning to crystallise. r²SCAN relaxed the cells to zero pressure, though a cube keeps a shear stress of about 1 GPa, and aged them: it put a vacancy (neutral, and +2) or a proton at each O, or a hydride beside each metal atom, relaxed, undid that and relaxed again, and kept any form that was over 0.04 eV lower with no O–O or metal–metal bond. A wider search can still find lower ones. A sputtered or ALD film isn't made so, and its structure may differ.", "known_errors": "An initial-state shift can have the wrong sign beside a defect: in our first 450 or so defects, r²SCAN's hole added 0.4 to 1.0 eV at a hydroxyl, and took 0.3 to 1.0 eV from a metal with trapped electrons, 0.2 ± 0.1 from a hydride's metal and 0.1 ± 0.2 from an O beside a vacancy. Beside a charged defect that was alone, with no free carriers, the shifts would be roughly 0.2 eV higher for each positive charge and lower for each negative one, which can be 100% of them, and that isn't added. The few drawn atoms leave the zero of the shifts with a hole unsure by about 0.04 eV, or 8% of a shift of 0.5 eV. In five defects' cells, a cutoff of 600 eV or four k-points moved r²SCAN's shifts by at most 0.01 eV, or 2% of their mean size. Between gases, such shifts were within about 5% of those of PySCF with all electrons, though each metal had only two or three gases. No larger cell was tried, and no second code has repeated a film.", "lab_check": "Against hydroxyls' measured O 1s shifts in eight crystalline hydroxides and oxyhydroxides, r²SCAN's were 14% (0.16 eV) off on average, mostly too small, which passes our bar of 25%. LAK's and HSE06's were 12% off. In amorphous InGaZnO₄, ZnGa₂O₄ and ZnAl₂O₄, seven separations of O 1s from a metal's line, less the same in that metal's own oxide, were 92% (0.23 eV) off in r²SCAN, which misses that bar, though the sources themselves scatter by 0.1 to 0.3 eV. The shifts of metal–metal bonds in GaSe and InSe had the right sign and were 33% too small, but are too few for a test. No shift at a vacancy or a hydride was checked.", "series": "XPS shifts: added H atoms in amorphous In–Zn oxide (In:Zn = 5:1)", "cell": {"name": "cell 1, site 108", "atoms_with_no_defect": "In60 Zn12 O102", "side_Å": 13.3, "film's_density_g/cm³": 6.63}, "charge": "+1", "hydrogen_is": "a hydroxyl", "atoms_within_4_Å_of_the_defect_or_described_below,_by_their_numbers_in_this_cell,_xyz_in_Å": "H 174: 0.00 0.00 0.00; O 120: -0.32 0.94 0.08; O 95: -0.03 -1.86 -0.27; In 47: -0.19 1.29 -2.21; O 141: -1.03 -0.54 -2.38; In 32: -0.92 0.72 2.40; O 102: 0.66 -0.90 2.50; In 36: 1.16 2.64 0.24; O 76: 2.49 1.14 1.07; In 56: -0.53 -2.47 1.60; O 108: -2.21 -0.96 1.94; In 22: -1.71 -2.30 -1.48; In 31: 1.68 -2.80 -1.04; In 19: 2.75 -0.88 2.04; In 8: -3.56 0.25 0.72; O 168: 0.43 3.22 -1.71; O 166: 2.94 -2.27 0.46; O 90: 0.35 2.23 3.06; O 86: 1.70 1.27 -3.19; O 152: -2.70 1.89 2.05; O 112: -0.62 3.86 0.74; O 150: -3.67 -1.46 -0.56", "atoms": [{"line": "O 1s of atom 120", "is": "a hydroxyl's O", "neighbours_(and_how_many_O_each_metal_has)": "In at 2.26 Å (6 O), In at 2.32 Å (5 O), In at 2.41 Å (6 O); H at 0.990 Å", "from_the_defect_Å": 0.99, "in_the_perfect_film": "In at 2.12 Å (6 O), In at 2.15 Å (5 O), In at 2.18 Å (6 O)", "moved_from_there_Å": 0.26, "initial-state_shift_in_r²SCAN_eV": 0.99, "of_which_the_change_from_the_perfect_film_eV": 1.5, "shift_with_the_hole_eV": {"r²SCAN": 1.57, "LAK": 1.73, "HSE06": 1.58}}, {"line": "In 3d of atom 47", "is": "the most changed metal within 4 Å", "neighbours": "O at 2.03, 2.09, 2.10, 2.13 and 2.32 Å; nearest metal In at 3.10 Å", "from_the_defect_Å": 2.57, "in_the_perfect_film": "O at 2.04, 2.15, 2.15, 2.15 and 2.18 Å; nearest metal In at 3.00 Å", "moved_from_there_Å": 0.22, "initial-state_shift_in_r²SCAN_eV": 0.2, "of_which_the_change_from_the_perfect_film_eV": 0.41, "shift_with_the_hole_eV": {"r²SCAN": 0.22, "LAK": 0.19, "HSE06": 0.25}}], "other_atoms_within_4_Å": {"columns": "the atom (and its neighbours), its distance from the defect in Å, its initial-state shift in r²SCAN, and the change in that from the perfect film, in eV", "rows": ["O 95 (In3) 1.88 -0.08 0.27", "O 141 (In3) 2.65 -0.28 0.20", "In 32 (6 O) 2.67 0.23 0.24", "O 102 (In3Zn) 2.73 0.19 -0.02", "In 36 (6 O) 2.89 0.25 0.34", "O 76 (In4) 2.95 -0.04 0.14", "In 56 (5 O) 2.99 0.18 0.14", "O 108 (In4) 3.09 0.48 0.06", "In 22 (6 O) 3.23 -0.21 0.19", "In 31 (4 O) 3.43 -0.08 0.09", "In 19 (6 O) 3.54 0.10 0.05", "In 8 (5 O) 3.64 0.57 -0.02", "O 168 (In3Zn) 3.67 0.25 0.39", "O 166 (In3) 3.74 -0.47 -0.04", "O 90 (In3Zn) 3.80 0.19 0.10", "O 86 (In3Zn) 3.83 0.08 0.17", "O 152 (In3Zn) 3.88 0.16 0.12", "O 112 (In2Zn2) 3.98 -0.04 0.24", "O 150 (In4) 3.99 0.65 0.01"]}, "initial-state_shifts_in_r²SCAN_of_the_cell's_101_O_other_than_a_hydroxyl's": {"mean_change_from_the_perfect_film_of_the_12_within_4_Å_eV": 0.14, "greatest_eV": {"here": 0.71, "at_the_same_sites_in_the_perfect_film": 0.69}, "number_over_+0.8_eV": {"here": 0, "at_the_same_sites_in_the_perfect_film": 0}}, "rough_addition_to_the_shifts_beside_the_defect_if_it_were_alone,_with_no_background_or_free_carriers,_as_a_point_charge_in_the_film's_calculated_static_permittivity_eV": 0.16, "mean_seconds_for_one_hole_on_16_vCPUs,_with_the_last_two_starting_from_r²SCAN's_orbitals": {"the start in PBEsol": 314, "r²SCAN": 486, "LAK": 574, "HSE06": 2344}, "run_times": ["r²SCAN ground state, with core levels and field gradients, in VASP, 2 runs (174 to 175 atoms): 587 to 740 s each on 16 vCPUs (AMD EPYC).", "single points with a core hole in r²SCAN, then LAK, then HSE06, in VASP, 2 runs (175 atoms): 3,357 to 4,085 s each on 16 vCPUs (AMD EPYC).", "LAK ground state, with core levels and field gradients, in VASP (175 atoms): 609 s on 16 vCPUs (Intel Xeon).", "HSE06 ground state, with core levels and field gradients, in VASP (175 atoms): 2,595 s on 16 vCPUs (Intel Xeon)."]}